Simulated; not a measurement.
{"formula": "La2ZrSe5", "space_group": "Pnma", "property": "refractive index and optical absorption", "method": {"name": "r²SCAN+rVV10 by independent particles, moved to HSE06's gap, without excitons, local fields, phonons or spin–orbit coupling", "program": "dft", "known_error": "In our tests on 54 crystals with direct gaps over 1.2 eV, it missed the refractive index measured below the gap by 3% on average, while Abbe numbers were about a quarter too high, and absorption near the edge was often only half the measured."}, "notes": ["r²SCAN+rVV10 misplaces the f levels of La, so the transitions from or to them are unreliable.", "The onsets share the error of HSE06's gap. In our tests on 150 semiconductors to which it gave 1 to 4 eV, HSE06 missed the measured gap by 0.3 eV on average, and was up to about 1 eV too narrow in ionic ones."], "caution": "Some of these results are doubtful; see the notes after them.", "values": {"refractive_index_at_long_wavelengths": 3.05, "electronic_permittivity": 9.33, "refractive_index_at_589_nm": 3.63, "refractive_index_at_589_nm_by_polarisation": {"along a": 3.51, "along b": 3.89, "along c": 3.48}, "birefringence_at_long_wavelengths": 0.138, "birefringence_at_589_nm": 0.404, "abbe_number": null, "onset_of_direct_absorption_at_1_per_μm_eV": 1.85, "onset_above_band_gap_eV": 0.43, "onset_of_direct_absorption_at_10_per_μm_eV": 2.5, "direct_absorption_at_589_nm_per_μm": 5.4, "efficiency_of_an_ideal_solar_cell_0.5_μm_thick_by_direct_absorption_percent": 19.7}, "structure": {"cell": {"a": 11.999, "b": 8.558, "c": 7.734}, "sites": [["La", "8d", 0.1724, 0.0001, 0.0568], ["Zr", "4c", 0.0099, 0.25, 0.5756], ["Se", "4c", 0.0048, 0.25, 0.9445], ["Se", "4c", 0.1913, 0.25, 0.3572], ["Se", "4c", 0.2908, 0.25, 0.8388], ["Se", "8d", 0.0747, 0.5366, 0.6771]], "relaxed_in": "r²SCAN+rVV10", "starting_structure": "a calculated one from the Materials Project"}, "ground_state": {"method": "r²SCAN+rVV10", "program": "dft", "energy_above_hull_meV_per_atom": 0, "magnetic_order": "none"}, "notes_on_the_results": {"notes": ["Every transition is moved up by 0.34 eV, which makes the least direct gap 1.42 eV, as in HSE06. That is also its band gap.", "The transition across r²SCAN+rVV10's least direct gap, at Γ, is weak: its Kane energy 2|p|²/m is 0.01 eV, as a mean over polarisations (0.00 along a, 0.00 along b and 0.04 along c). The first transition at that point whose mean Kane energy is 1 eV or more lies 1.33 eV higher.", "Direct absorption that is under 1 per μm, but can still matter in a thick piece, begins at the least direct gap of 1.42 eV.", "Some polarisation reaches 1 per μm at 1.77 eV, and at 2.08 eV all of them do, a spread of 0.30 eV. By axis, it is first reached at 2.08 eV along a, 1.77 eV along b and 1.90 eV along c.", "Up to 8 eV, the mean ε₂, smoothed, has a peak of 13 at 4.9 eV.", "Light of 589 nm lies above the direct gap, so the index there is the real part of a complex one, which we haven't tested and which can change fast with the wavelength. The mean index rises by 0.2436 from 656 to 486 nm, for an Abbe number of 10.8, which doesn't count, since the crystal absorbs at or near those wavelengths.", "Sunlight (AM1.5G) offers 32.2 mA/cm² above the band gap of 1.42 eV, of which a film 500 nm thick on a mirror, with no reflection at its front, absorbs 19.4. With only the radiative loss of a perfect absorber with that gap, a film's efficiency would be 19.7%.", "Spin–orbit coupling, which is left out, narrows the band gap by 0.08 eV, and may move the onsets by as much.", "The remaining notes are on the crystal's structure and ground state.", "At its size, the gap in r²SCAN+rVV10 is typically 20 to 40% too narrow, by our tests, and can be under half the real one."]}, "run_times": {"this_property": ["HSE06 single point with band energies (32 atoms, 12 k-points, bands at 4 k-points): 59 s on 32 vCPUs (AMD EPYC).", "r²SCAN+rVV10 single point with independent-particle optics, 2 runs (32 atoms, 24 k-points): 42 s (1 k-point for the optics, 163 empty bands) and 26 min (260 empty bands) on 16 vCPUs (AMD EPYC).", "Together these used 7.7 vCPU-hours."]}}